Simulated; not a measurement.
{"formula": "V2Ru3Ir3", "space_group": "P-6m2", "property": "optical response and colour of a metal", "method": {"name": "r²SCAN", "program": "dft", "known_error": "In our tests on 21 metals, its reflectance near 633 nm missed the measured one by 4 percentage points in the median, but by 19 to 28 in copper, TiN and AuAl₂, and in an earlier test by 38 in VN."}, "notes": ["The spectrum is that of independent particles, without local fields or spin–orbit coupling. The free electrons' damping isn't calculated, but taken as 0.1 eV. The transitions between bands are smeared by 0.1 eV, and their lifetimes, which would smooth peaks and dips, are left out.", "A reflectance is a flat surface's at normal incidence, and the colour is that of its mirror reflection in daylight. They and ε are means over polarisations. The film is free-standing and has that mean ε, and the sunlight is AM1.5G. The sphere is far smaller than the wavelength, and a value for a range is a mean over photon energy.", "The lowest plasmon is taken as the first energy at which ε₁ rises through zero with an ε₂ under 2, or under 5 if that zero is sharp. The strongest peak of energy loss can lie far higher. Over 8 eV ε₁ often grazes zero, so the plasmon can be many eV wide, and another zero could have counted. Its energy hasn't been tested against measurement."], "caution": "The crystal's structure or ground state is in some doubt; see the notes after the results.", "structure": {"cell": {"a": 5.413, "c": 4.287}, "sites": [["V", "1a", 0, 0, 0], ["V", "1d", "1/3", "2/3", 0.5], ["Ru", "3j", 0.4972, 0.5028, 0], ["Ir", "3k", 0.8346, 0.1654, 0.5]], "relaxed_in": "r²SCAN", "starting_structure": "a calculated one from the Open Quantum Materials Database"}, "values": {"unscreened_plasma_energy_of_free_electrons_eV": 4.01, "least_unscreened_plasma_energy_over_polarisations_eV": 3.71, "polarisation_of_plasmon_and_onset": "along c", "lowest_plasmon_eV": 9.73, "interband_onset_eV": null, "reflectance_percent": {"450 nm": 71, "550 nm": 66, "633 nm": 64, "650 nm": 64}, "permittivity_at_633_nm": {"ε1": 13, "ε2": 46}, "interband_ε2": {"0.5 eV": 119, "0.75 eV": 59, "1 eV": 45, "1.25 eV": 47, "1.5 eV": 47, "2 eV": 47, "3 eV": 35, "5 eV": 11}, "colour_CIELAB": {"L*": 85, "a*": 0, "b*": -4, "C*": 4}, "sunlight_absorbed_by_an_opaque_piece_percent": 33, "daylight_through_a_10_nm_film_percent": 7, "width_of_hyperbolic_range_eV": 0.0, "absorption_of_a_small_sphere_in_water_um2_per_um3": {"400 to 700 nm": 5.3, "700 to 1350 nm": 2.7}, "mean_interband_ε2_from_800_to_2500_nm": 56}, "ground_state": {"method": "r²SCAN", "program": "dft", "energy_above_hull_meV_per_atom": 20, "magnetic_order": "none"}, "notes_on_the_results": {"notes": ["The free electrons' plasma energy is 4.01 eV (3.7 across c and 4.6 along c). The plasmon is given for light polarised along c, where the crystal conducts best. That polarisation's ε₁ first rises through zero at 1.18 eV, but with an ε₂ of 35 that is too damped to count as a plasmon. The lowest zero that is sharp, or has little loss, is the plasmon at 9.73 eV.", "For light polarised along c, the ε₂ of the transitions between bands is already over 1 at 0.3 eV, the lowest energy that is looked at, so no onset is given. A clear window, in which it stays under 1 just above the plasmon, is looked for only where the plasmon lies under 5 eV.", "At 633 nm, depending on the polarisation, it reflects 62% across c and 67% along c, a contrast of 5 points.", "The absorption of a small sphere of it in water has no strong, clear peak between 0.5 and 5 eV, but rises to 36 μm² per μm³ by 5 eV. The sphere's plasmon needs ε₁ near −3.5 and a small ε₂.", "From 2.05 eV to 2.49 eV, ε₁ is negative for one polarisation and positive for another, and that is the widest of several such stretches. But to count as hyperbolic it has to be larger in size than ε₂ in both, and no such range is 0.05 eV wide. Within that stretch it comes nearest at 2.44 eV, where ε is 4.6 + 60i across c and −3.2 + 48i along c.", "The remaining notes are on the crystal's structure and ground state.", "Another structure of this formula, one from OQMD in space group Pm, lies 17 meV per atom below the crystal."]}, "run_times": {"this_property": ["r²SCAN single point with independent-particle optics (8 atoms, 640 k-points, 139 bands, k·p interpolation between the k-points): 2.4 min on 4 vCPUs (Intel Xeon)."]}}